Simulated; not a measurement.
{"formula": "Sr2Cu6Ge2P3", "space_group": "I4/mmm", "property": "plasma frequency and Fermi velocity", "method": {"name": "r²SCAN", "program": "The DFT code and BoltzTraP2 26.3.1", "known_error": "In our tests on 28 metals, its plasma frequencies missed the measured ones by 13% in the median and were mostly too high, most of all in the magnets Fe and FeSn, at 1.7 and 2.6 times the measured."}, "notes": ["BoltzTraP2 interpolated the bands from 106 irreducible k-points. The sums over the Fermi surface are at 300 K, without spin–orbit coupling. The plasma frequency is Drude's, unscreened. All electrons are taken to have one mean free path λ, which isn't calculated. Correlations that make electrons heavier are left out."], "values": {"plasma_frequency_eV": 4.03, "rms_fermi_velocity_1e5_m_per_s": 6.59, "resistivity_times_mean_free_path_1e-16_ohm_m2": 20.7, "lowest_plasma_frequency_eV": 2.54, "highest_plasma_frequency_eV": 4.59, "resistivity_times_mean_free_path_along_best_axis_1e-16_ohm_m2": 16.3, "resistivity_times_mean_free_path_along_worst_axis_1e-16_ohm_m2": 44.8}, "structure": {"cell": {"a": 4.123, "c": 25.247}, "sites": [["Sr", "4e", 0, 0, 0.1519], ["Cu", "4d", 0, 0.5, 0.25], ["Cu", "8g", 0, 0.5, 0.05], ["Ge", "4e", 0, 0, 0.3983], ["P", "2a", 0, 0, 0], ["P", "4e", 0, 0, 0.3012]], "relaxed_in": "r²SCAN", "starting_structure": "a calculated one, made by putting other elements into a structure from the Materials Project or the Crystallography Open Database and relaxing it with the learned potential PET-OMat"}, "ground_state": {"method": "r²SCAN", "program": "dft", "energy_above_hull_meV_per_atom": 41, "magnetic_order": "none"}, "notes_on_the_results": {"notes": ["The plasma frequency is 4.59 eV in the ab plane and 2.54 along c, with a root mean square of 4.03. On their own k-mesh, these sums have 0.24 states per eV and atom at the Fermi level.", "The resistivity times λ is 16.3 × 10⁻¹⁶ Ω m² in the ab plane and 44.8 along c, with a harmonic mean of 20.7."]}, "run_times": {"this_property": ["r²SCAN single point with band energies (13 atoms, 200 k-points, bands at 51 k-points): 29 s on 4 vCPUs (AMD EPYC).", "r²SCAN single point with band energies, 2 runs (13 atoms, 200 k-points): 14 s (bands at 106 k-points) and 27 s (bands at 320 k-points) on 16 vCPUs (AMD EPYC).", "BoltzTraP2, band interpolation and Boltzmann transport, 2 runs (13 atoms, 7 bands): 4 s (51 irreducible k-points) and 5 s (106 irreducible k-points) on 4 vCPUs (AMD EPYC).", "Together these used 13 vCPU-minutes."]}}